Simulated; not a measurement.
{"reaction": "Si(SiH3)(OMe)3 → Si(OMe)3 + SiH3", "what": "Loss of SiH3 from trimethoxy(silyl)silane as a radical, in the gas", "ligands": {"SiH3": "silyl", "OMe": "methoxo"}, "about": "Each species is calculated as one uncharged molecule in vacuum, in its lowest form found, whatever its form in a real solid, liquid or vapour. Molecules are chosen to fill series, and some have never been made.", "series": ["Loss of SiH3 from M(SiH3)(OMe)3 as a radical, in the gas", "Loss of X from Si(OMe)3X as a radical, in the gas", "Loss of SiH3 from Si(SiH3)Z3 as a radical, in the gas"], "method": {"program": "The DFT code, in Gaussian basis sets, with all electrons and scalar relativity (X2C).", "structures": "Shapes, conformers and spins were searched with the learned potential OrbMol-v2. The lowest few of each spin were then relaxed in PBE0-D3(BJ), which also gave the harmonic vibrations. That used x2c-TZVPPall on C and H, and the energies' basis on other atoms.", "energies": "Single points on those structures, each with a search for lower electronic states, in x2c-TZVPPall (quadruple zeta from K on) with added diffuse functions, and with no counterpoise correction. Open shells are unrestricted, and so is a singlet where that lowers it. Each species has the spin that is lowest in ωB97M-V, which is the main method. ωB97M(2) is a double hybrid.", "CCSD(T)": "On restricted Hartree–Fock orbitals, in x2c-TZVPPall, plus MP2's change on going to x2c-QZVPPall with added diffuse functions. Hf to Hg instead have cc-pwCVTZ-PP and cc-pwCVQZ-PP, with core potentials. The valence is correlated, with any shells just under it, and the rest is frozen. It isn't extrapolated to a complete basis.", "thermal_terms": "An ideal gas at 1 bar, of rigid rotors with PBE0-D3(BJ)'s unscaled harmonic vibrations. The entropy of modes under about 100 cm⁻¹ is damped by Grimme's formula. Only one conformer counts, so entropies and free energies of floppy molecules are rough. All the methods share these terms, and the spin–orbit shift.", "charges_and_bond_orders": "Intrinsic charges and spin populations come from the DFT code's own form of intrinsic atomic orbitals, and bond orders are Wiberg–Mayer indices in similar orbitals.", "spin_orbit_coupling": "Only degenerate radicals' first-order lowering is counted, from their PBE0 orbitals, or for a free atom from the DFT code's built-in PBE atom."}, "check_against_measurements": "On 36 measured main-group bond enthalpies (nearly all to H, halogens or alkyls, and none of them to Ga or In), ωB97M-V is off by a mean of 10 kJ/mol (3.1%), and passes the marks that were set beforehand. Its changes between like molecules are 18% off, and 40 of the 40 clear ones have the right sign. The other methods' mean errors are PBE0-D3(BJ) 4.7% on 39, r²SCAN-D4 5.4% on 39, ωB97M(2) 3.3%, CCSD(T) 3.3% on 38. Cases that the two ωB97M functionals were probably fitted to don't count for those.", "check_of_the_search": "Of 139 random reactions that were searched again, with 2.5 times the effort and other random starts, 0 of 263 species and 2 of 32 saddles came out over 4 kJ/mol lower. The largest fall in a barrier was 41 kJ/mol (13%). The reaction enthalpies moved by a mean of 0.1 kJ/mol (0.04%). That leaves out 1 whose repeat hadn't ended.", "products_less_reactants": {"enthalpy_at_298_K_kJ_per_mol": {"ωB97M-V": 340.7, "PBE0-D3(BJ)": 322.9, "r²SCAN-D4": 307.1, "ωB97M(2)": 335.7, "CCSD(T)": 334.4}, "agreement": "The 5 values agree on its sign. They span 34 kJ/mol, or 10% of ωB97M-V's.", "its_parts_kJ_per_mol": {"ωB97M-V electronic energy": 349.9, "spin–orbit shift": 0.0, "PBE0-D3(BJ) zero-point energy": -11.8, "heating to 298 K": 2.6}, "PBE0-D3(BJ)_entropy_at_298_K_J_per_mol_K": 157, "ωB97M-V_Gibbs_energy_at_1_bar_kJ_per_mol": {"298 K": 294, "500 K": 261, "700 K": 229}, "D3(BJ)_dispersion's_part_of_PBE0's_value_kJ_per_mol": 12.0}, "the_broken_bond_in_PBE0-D3(BJ)": {"ligand": "SiH3", "distances_Å": {"Si–Si": 2.338}, "bond_order": 0.88, "relaxed_force_constant_N_per_m": 172, "ligand's_intrinsic_charge_e": -0.1, "electronic_energy_to_part_the_unrelaxed_fragments_kJ_per_mol": 336, "their_relaxation_afterwards_kJ_per_mol": {"the rest": -3, "the ligand": -2}}, "ceilings_on_the_rate": {"method": "A rough ceiling, as no path was searched: the equilibrium constant, times the rate at which the two products would rejoin if every collision of hard spheres 5 Å across did so, and at most kT/h. A barrier to rejoining, a change of spin or the need to line up makes the real rate lower, perhaps by powers of ten. It's the forward rate alone, in the high-pressure limit, so a small molecule at a reactor's pressure can be far slower, and a surface far faster. The rates aren't checked against measurements, and an error of 10 kJ/mol changes one 8-fold at 300 °C. The methods share their entropies, whose error can be tenfold too, and isn't in the spread.", "200 °C": {"log10_of_the_rate_per_s": {"ωB97M-V": -19.4, "PBE0-D3(BJ)": -17.4, "r²SCAN-D4": -15.7, "ωB97M(2)": -18.8, "CCSD(T)": -18.7}, "spread_across_methods_in_powers_of_ten": 3.7, "in_ωB97M-V": {"set_by": "the products' parting", "ΔH_kJ_per_mol": 339, "log10_of_the_prefactor_of_exp(−ΔH/RT)_per_s": 18.0}}, "300 °C": {"log10_of_the_rate_per_s": {"ωB97M-V": -12.9, "PBE0-D3(BJ)": -11.2, "r²SCAN-D4": -9.8, "ωB97M(2)": -12.4, "CCSD(T)": -12.3}, "spread_across_methods_in_powers_of_ten": 3.1, "in_ωB97M-V": {"set_by": "the products' parting", "ΔH_kJ_per_mol": 338, "log10_of_the_prefactor_of_exp(−ΔH/RT)_per_s": 18.0}}, "400 °C": {"log10_of_the_rate_per_s": {"ωB97M-V": -8.3, "PBE0-D3(BJ)": -6.9, "r²SCAN-D4": -5.7, "ωB97M(2)": -7.9, "CCSD(T)": -7.8}, "spread_across_methods_in_powers_of_ten": 2.6, "in_ωB97M-V": {"set_by": "the products' parting", "ΔH_kJ_per_mol": 337, "log10_of_the_prefactor_of_exp(−ΔH/RT)_per_s": 17.9}}}, "species": [{"species": "Si(SiH3)(OMe)3", "name": "trimethoxy(silyl)silane", "formula": "C3H12O3Si2", "spin": "singlet", "starts_relaxed": {"by the learned potential": 32, "by DFT, until clearly higher": 3}, "in_PBE0-D3(BJ)": {"bonds_to_the_centre": [{"ligand": "SiH3", "count": 1, "distances_Å": {"Si–Si": 2.338}, "bond_order": 0.88, "relaxed_force_constant_N_per_m": 172, "ligand's_intrinsic_charge_e": -0.1}, {"ligand": "OMe", "count": 3, "distances_Å": {"Si–O": 1.632}, "bond_order": 0.77, "relaxed_force_constant_N_per_m": 473, "ligand's_intrinsic_charge_e": -0.45}], "angles_degrees": {"O–Si–O": [105, 108, 112], "O–Si–Si": [106, 112, 113]}, "centre's_charge_e": {"intrinsic": 1.45}, "dipole_moment_D": 1.43, "highest_filled_level_eV": -7.67, "orbital_gap_eV": 7.46, "zero_point_energy_kJ_per_mol": 402.8, "entropy_at_298_K_J_per_mol_K": 487, "strongest_harmonic_infrared_bands_[cm⁻¹,km/mol]": [[720, 190], [879, 128], [1140, 576], [1213, 262], [2205, 150]], "atoms_Å": "Si 0.000 0.000 0.000; Si 1.523 -0.918 -1.518; H 2.647 -1.597 -0.817; H 0.856 -1.903 -2.407; H 2.104 0.161 -2.364; C -0.902 2.248 -1.183; O -1.128 0.938 -0.714; H -0.170 2.259 -1.997; H -0.544 2.898 -0.381; H -1.846 2.639 -1.564; C -1.843 -1.139 1.595; O -0.756 -1.262 0.699; H -2.094 -2.135 1.960; H -2.715 -0.713 1.094; H -1.585 -0.505 2.449; C 1.766 0.544 1.962; O 0.739 0.972 1.096; H 2.096 1.402 2.549; H 2.626 0.154 1.408; H 1.413 -0.234 2.645"}}, {"species": "Si(OMe)3", "name": "trimethoxosilicon", "formula": "C3H9O3Si", "spin": "doublet", "⟨S²⟩_in_ωB97M-V": 0.751, "starts_relaxed": {"by the learned potential": 32, "by DFT, until clearly higher": 2}, "in_PBE0-D3(BJ)": {"bonds_to_the_centre": [{"ligand": "OMe", "count": 3, "distances_Å": {"Si–O": 1.635}, "bond_order": 0.82, "relaxed_force_constant_N_per_m": 456, "ligand's_intrinsic_charge_e": -0.45}], "angles_degrees": {"O–Si–O": [108]}, "centre's_charge_e": {"intrinsic": 1.34, "Bader": 2.45}, "centre's_intrinsic_spin_population": 0.73, "dipole_moment_D": 0.55, "highest_filled_level_eV": -5.62, "orbital_gap_eV": 3.81, "zero_point_energy_kJ_per_mol": 335.6, "entropy_at_298_K_J_per_mol_K": 427, "strongest_harmonic_infrared_bands_[cm⁻¹,km/mol]": [[823, 181], [1141, 726], [1209, 246], [3029, 204], [3098, 80]], "atoms_Å": "Si 0.000 0.000 0.000; C 1.445 -1.307 1.879; O 1.193 -0.985 0.527; H 1.682 -0.411 2.458; H 2.299 -1.983 1.908; H 0.588 -1.808 2.337; C 0.248 -0.805 -2.572; O 0.193 0.224 -1.608; H 0.373 -0.341 -3.551; H 1.093 -1.473 -2.386; H -0.674 -1.394 -2.581; C -0.594 2.602 0.453; O 0.165 1.447 0.743; H -0.453 2.915 -0.584; H -1.661 2.433 0.629; H -0.255 3.400 1.113"}}, {"species": "SiH3", "name": "silyl radical", "formula": "H3Si", "smiles": "[SiH3]", "spin": "doublet", "⟨S²⟩_in_ωB97M-V": 0.751}], "run_times": ["search over shapes, conformers and spins, with the learned potential OrbMol-v2, 3 runs (4 to 20 atoms): 11 to 69 s each on 4 vCPUs (AMD EPYC).", "PBE0-D3(BJ) relaxations and vibrations, in the DFT code, 2 runs (16 to 20 atoms): 60 to 190 s each on 8 vCPUs (AMD EPYC).", "single points in four functionals, with PBE0's charges and bond orders, in the DFT code, 2 runs (16 to 20 atoms): 38 to 100 s each on 8 vCPUs (AMD EPYC).", "PBE0-D3(BJ) relaxations and vibrations, in the DFT code (4 atoms): 9 s on 4 vCPUs (AMD EPYC).", "single points in four functionals, with PBE0's charges and bond orders, in the DFT code (4 atoms): 11 s on 4 vCPUs (AMD EPYC).", "CCSD(T) in a triple-zeta basis, and MP2 in a quadruple-zeta one, in the DFT code, 2 runs (16 to 20 atoms): 425 to 532 s each on 16 vCPUs (AMD EPYC).", "CCSD(T) in a triple-zeta basis, and MP2 in a quadruple-zeta one, in the DFT code (4 atoms): 4 s on 4 vCPUs (AMD EPYC).", "PBE0-D3(BJ) single points of the two unrelaxed fragments, in the DFT code (16 atoms): 8 s on 4 vCPUs (AMD EPYC)."]}